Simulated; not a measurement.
{"formula": "Ca6CuZn2", "space_group": "Immm", "property": "Bader charges", "method": {"name": "r²SCAN, with Bader's analysis of the density", "program": "our DFT code", "known_error": "In our tests on over 100 crystals, our DFT code's and VASP's mean charges of an element differed by 0.01 e in the median, and by about 0.3 e at most, in perchlorates, where our DFT code's match a calculation with all the electrons."}, "notes": ["Sites are numbered by element in the order of the structure's list, and are given only where an element's atoms differ by 0.05 e or more.", "A Bader charge is not an oxidation state: in a salt it's usually smaller, and in an alloy it also counts how the atoms share the space.", "Our own script averages the atoms' charges, and gives any maximum of the density on a bond between two like atoms of a non-metal or metalloid to those atoms."], "caution": "Some of these results are doubtful; see the notes after them.", "values": {"mean_charges_e": null}, "structure": {"cell": {"a": 10.228, "b": 10.103, "c": 10.632}, "sites": [["Ca", "8l", 0, 0.3104, 0.3349], ["Ca", "8m", 0.1846, 0, 0.2578], ["Ca", "8n", 0.1715, 0.2629, 0], ["Cu", "2a", 0, 0, 0], ["Cu", "2c", 0.5, 0.5, 0], ["Zn", "4e", 0.326, 0, 0], ["Zn", "4j", 0.5, 0, 0.3852]], "relaxed_in": "r²SCAN", "starting_structure": "a calculated one from the Alexandria database"}, "ground_state": {"method": "r²SCAN", "program": "our DFT code", "energy_above_hull_meV_per_atom": 74, "magnetic_order": "ferromagnetic"}, "notes_on_the_results": {"notes": ["A run for this analysis departs from the ground state's: a moment differs by 0.28 μB. So one of the two isn't converged, or they are in different states. For that reason its figures, which follow, don't count as the crystal's values.", "Bader charges, in e, as each element's mean: Ca +1.12, Cu −2.28 and Zn −2.22.", "Where an element's atoms differ, their charges by site are: Ca1 +1.15, Ca2 +1.02, Ca3 +1.19, Cu1 −2.07, Cu2 −2.49, Zn1 −2.47 and Zn2 −1.98.", "The atoms' regions have mean volumes, in Å³, of: Ca 20.5, Cu 53.7 and Zn 48.9.", "The remaining notes are on the crystal's structure and ground state.", "DFT often gives a metal weak moments that the real one lacks, so this one's may not be real."]}, "run_times": {"this_property": ["Our DFT code, r²SCAN single point with Bader charges, 2 runs (18 atoms, 192 k-points, spin-polarised): 4.5 to 4.7 min each on 16 vCPUs (Intel Xeon)."]}}